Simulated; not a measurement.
{"formula": "Cu3PO4", "space_group": "P-3m1", "property": "Raman spectrum", "method": {"name": "harmonic modes at Γ, from force constants, Born charges and Raman tensors by perturbation theory in r²SCAN, with Placzek's formula for a powder's areas at 532 nm and 300 K, off resonance", "program": "The DFT code, with our own scripts for the modes, their symmetries and their areas", "known_error": "In our tests on 40 insulators, half of 110 measured Raman lines were met within 1.4%, and nine in ten within 7%; the line of largest area was the one that is measured strongest in 8 of 10 crystals (whose spectra we took from memory), and no efficiency was set against a measured one."}, "notes": ["Strongest means of largest area. Widths aren't calculated, and a narrow line may stand taller.", "Only a few kinds of bond are examined in naming a mode's motion, so it may also stretch others.", "The remaining notes are on the crystal's structure and ground state.", "r²SCAN binds monovalent Cu in oxides too weakly against divalent Cu and the metal, by about 0.1 eV for each Cu atom in our test against measurement. So it makes Cu₂O unstable against CuO and Cu, though the real one is stable.", "r²SCAN puts Cu's and Ag's filled d levels too high, so such a compound's gap is typically 0.8 to 1.5 eV too narrow, and can close."], "caution": "Some of these results are doubtful; see the notes after them.", "structure": {"cell": {"a": 6.308, "c": 5.272}, "sites": [["Cu", "6i", 0.1332, 0.8668, 0.2343], ["P", "2d", "1/3", "2/3", 0.8076], ["O", "2d", "1/3", "2/3", 0.0991], ["O", "6i", 0.2018, 0.7982, 0.6999]], "relaxed_in": "r²SCAN", "starting_structure": "a calculated one from the Open Quantum Materials Database"}, "values": {"lines_allowed_by_symmetry": 14, "strongest_line_cm-1": 78, "strongest_line_percent_of_area": 36, "strongest_line_efficiency_1e-9_per_cm_per_sr": 720, "total_efficiency_1e-9_per_cm_per_sr": 2000, "lines": [{"frequency_cm-1": 6, "symmetry": "Eg", "area_percent_of_strongest": null, "kinetic_energy_and_motion": "Cu 87%"}, {"frequency_cm-1": 71, "symmetry": "Eg", "area_percent_of_strongest": 8, "kinetic_energy_and_motion": "Cu 95%"}, {"frequency_cm-1": 78, "symmetry": "A1g", "area_percent_of_strongest": 100, "kinetic_energy_and_motion": "Cu 89%"}, {"frequency_cm-1": 101, "symmetry": "Eg", "area_percent_of_strongest": 2, "kinetic_energy_and_motion": "Cu 70%, O 28%"}, {"frequency_cm-1": 149, "symmetry": "A1g", "area_percent_of_strongest": 51, "kinetic_energy_and_motion": "O 51%, P 27%, Cu 21%; shifts PO₄ groups"}, {"frequency_cm-1": 151, "symmetry": "Eg", "area_percent_of_strongest": 5, "kinetic_energy_and_motion": "O 75%"}, {"frequency_cm-1": 191, "symmetry": "A1g", "area_percent_of_strongest": 3, "kinetic_energy_and_motion": "Cu 89%"}, {"frequency_cm-1": 364, "symmetry": "Eg", "area_percent_of_strongest": 8, "kinetic_energy_and_motion": "O 49%, Cu 35%, P 16%; stretches Cu–O"}, {"frequency_cm-1": 394, "symmetry": "Eg", "area_percent_of_strongest": 13, "kinetic_energy_and_motion": "O 98%; bends PO₄ groups"}, {"frequency_cm-1": 541, "symmetry": "A1g", "area_percent_of_strongest": 41, "kinetic_energy_and_motion": "O 76%, P 24%; bends PO₄ groups"}, {"frequency_cm-1": 564, "symmetry": "Eg", "area_percent_of_strongest": 3, "kinetic_energy_and_motion": "O 75%, P 24%; bends PO₄ groups"}, {"frequency_cm-1": 948, "symmetry": "A1g", "area_percent_of_strongest": 32, "kinetic_energy_and_motion": "O 98%; stretches P–O symmetrically"}, {"frequency_cm-1": 977, "symmetry": "Eg", "area_percent_of_strongest": 8, "kinetic_energy_and_motion": "O 60%, P 40%; stretches P–O antisymmetrically"}, {"frequency_cm-1": 1018, "symmetry": "A1g", "area_percent_of_strongest": 6, "kinetic_energy_and_motion": "O 60%, P 40%; stretches P–O antisymmetrically"}], "optical_modes_by_where_symmetry_allows_them": {"Raman": "6A1g + 8Eg", "infrared": "5A2u + 7Eu", "neither Raman nor infrared": "2A1u + 2A2g"}, "mean_electronic_permittivity": 4.66}, "ground_state": {"method": "r²SCAN", "program": "dft", "energy_above_hull_meV_per_atom": 98, "magnetic_order": "none"}, "notes_on_the_results": {"notes": ["Its lines under 50 cm⁻¹ aren't counted among the strongest, in the shares or in the efficiencies. They lie close to the laser's own line, and their areas go nearly as the inverse square of an unsure frequency. As calculated, and in percent of the strongest line above 50 cm⁻¹, the area is 269 at 6 cm⁻¹.", "In the vibration at 78 cm⁻¹, with the largest move of an atom taken as 0.1 Å, the first-order changes of length include −0.02 to +0.02 Å for Cu–O (1.97 to 2.30 Å long).", "For the three strongest lines above 50 cm⁻¹, the sites with at least 15% of the kinetic energy are: Cu (89%) in the A1g line at 78 cm⁻¹; O2 (38%), P (27%) and Cu (21%) in the A1g line at 149 cm⁻¹; O2 (59%), P (24%) and O1 (17%) in the A1g line at 541 cm⁻¹. An element's sites are numbered in the structure's order.", "With a least direct gap of only 1.12 eV in r²SCAN, the Raman strengths are rough, and in our test a gap of 1.2 eV gave ZnO the wrong strongest line. They grow fast as a gap narrows, so any error in the gap shows in them, and a laser of 2.33 eV that is near the real gap, or above it, gives other strengths, by resonance.", "The lowest frequency is too near zero to tell whether the crystal would distort, since for such a vibration a real one under 20 cm⁻¹ can't be told from an imaginary one.", "In its harmonic spectrum, by frozen waves, a mode at Γ or on the zone's boundary is too soft, beside the calculation's noise, to be sure of its frequency or that it's real."]}, "run_times": {"this_property": ["r²SCAN DFPT Γ-point phonons, permittivity and Born charges with their ground state (16 atoms, 150 k-points, further k-points of its own for the field's response): 68 s on 16 vCPUs (AMD EPYC).", "r²SCAN DFPT Raman tensors and χ⁽²⁾ with their ground state (16 atoms, 80 k-points, further k-points of its own for the field's response): 1.7 min on 16 vCPUs (AMD EPYC).", "Together these used 46 vCPU-minutes."]}}